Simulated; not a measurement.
{"material": "HfGe on AlGaN₂(000-1)", "family": "contacts to nitride semiconductors", "design": {"semiconductor": "AlGaN2", "face": "(000-1)", "contact": "HfGe"}, "name": "HfGe on AlGaN₂(000-1)", "semiconductor": "AlGaN2", "semiconductor_face": "(000-1)", "contact": "HfGe", "contact_structure": "FeB type", "contact_space_group": "Pnma", "spin": "none, so any magnetic order is left out", "terminating_element": null, "segregated_element": null, "method": "Periodic cells of alternating semiconductor and contact, each with two interfaces and its own orientation of the contact, which takes the strain. The learned potential PET-MAD chose each cell's endings and arrangement. Our DFT code then relaxed all but the semiconductor's middle in r²SCAN (PAW, 480 eV). A barrier joins r²SCAN's Fermi level to the bulk's HSE06 band edges through the electrostatic potential in that middle, with spin–orbit coupling in the valence edge. It is the named face's, and the interface energy is the mean of that face's and the opposite one's. The interface energy is against the bulk semiconductor and the strained contact, whose strain energy is the learned potential's, at the chemical potentials given, which are in the middle of any range that is left free, and against the pure element for any added atoms. That with no reservoir has each cell at the potentials that favour it least, of those that the two crystals allow with the difference between the two mixed elements held as given. A relaxation has settled once its forces are under 0.12 eV/Å and the next step promises under 0.03 eV, or once they are under 0.35 eV/Å and two steps have gained under 0.03 eV.", "check_against_measurements": {"summary": "This method failed its comparison with measurements on such contacts. Against published electron barriers of 13 contacts on GaN and AlN, it was 1.16 eV off (root mean square), though studies of n-type and p-type layers differ by more than that among themselves. Within one study, the difference between two contacts was 1.00 eV off, which is worse than the 0.42 eV of predicting none. AlGaN₂, BN, most compounds and interface energies are unchecked. That comparison came before the search was made to favour stoichiometric faces, and a rerun of most of its cases was still worse than predicting none. The calculated gaps of GaN and AlN are 3.15 and 5.61 eV, against a measured 3.43 (Liu et al., MRS Proceedings) and 6.02 (Physical Review B 82, 075208, 2010). So these values are this method's, and aren't known to be a real contact's.", "properties": {}}, "notes": ["across this face the ordered alloy is a stack of pure planes, and each face is tried with only three of its four endings, so which parent compound's layer the contact meets, and a surplus of up to a plane, needn't be a preference", "on this polar face the barrier is rough, as the potential's slope in the semiconductor's middle is followed in a straight line to the face", "every interface is clean and at 0 K; the search lets the outer 3 to 4 Å of each crystal mix, which for a reactive metal can take up most or all of the contact, as that may be only 11 Å thick", "the search is short and can miss the lowest arrangement, and the barriers have no image lowering or band bending", "the k-mesh is shifted to leave out the zone's centre, so states at a band's very edge aren't sampled; a negative barrier means that the Fermi level lies in the band, and its size is rough", "VASP supplied the band edges' small steps from the k-mesh to the true extrema, and the spin–orbit shift", "the two mixed elements' chemical potentials differ as the energies of formation of AlN and GaN do, or as nearly as the contact allows", "in choosing the cells, any more or less N than a stoichiometric face has was priced at whichever end of the semiconductor's range of chemical potentials favours it least", "AlGaN₂ is an ordered crystal, which stands for the alloy with equal parts", "the search could add or remove outer atoms, so the element that meets the contact needn't be the one that usually ends this face"], "caution": "Some of these results are doubtful; see the notes after them.", "electron_barrier_eV": 1.69, "hole_barrier_eV": 2.5, "hse06_band_gap_eV": 4.18, "interface_energy_J_per_m2": 0.85, "interface_energy_with_no_reservoir_J_per_m2": 1.55, "values_are": "means over the cells", "cells_without_a_result": 0, "barrier_standard_error_eV": 0.27, "barrier_standard_error_is": "from the 0.27 eV by which such a contact's cells usually scatter", "chemical_potentials_against_the_elements_eV": {"Al": -2.6, "Ga": -0.65, "N": -0.65, "Hf": -0.69, "Ge": -0.69}, "cells": [{"contact_face": "(001)", "contact_strains_percent": [6.4, 3.5], "area_angstrom2": 60.0, "formula": "Al27Ga28Ge19Hf21N61", "electron_barrier_eV": 1.69, "hole_barrier_eV": 2.5, "interface_energy_J_per_m2": 0.85, "rough_electron_barrier_at_the_opposite_face_eV": 1.83, "k_mesh": [4, 4, 1], "largest_force_eV_per_angstrom": 0.086, "relaxation_settled": true, "thickest_mixed_layer_angstrom": 2.7, "contact_atoms": 40, "contact_atoms_over_3.6_angstrom_from_the_semiconductors": 20, "structure_from_the_learned_potential": {"lattice_angstrom": [[6.291, 5.448, 0.0], [-7.864, 2.724, 0.0], [-5.421, -0.846, 34.45]], "species": ["Hf", "Hf", "Ge", "Ge", "Ge", "Ge", "Hf", "Hf", "Ge", "Hf", "Hf", "N", "N", "Hf", "N", "N", "Ga", "Ga", "N", "Ga", "Ga", "N", "N", "N", "Ga", "N", "N", "N", "Ga", "Ga", "Al", "Al", "Al", "Al", "Al", "Al", "Al", "N", "N", "N", "N", "N", "N", "N", "Ga", "Ga", "Ga", "Ga", "Ga", "Ga", "Ga", "N", "N", "N", "N", "N", "N", "N", "Al", "Al", "Al", "Al", "Al", "Al", "Al", "N", "N", "N", "N", "N", "N", "N", "Ga", "Ga", "Ga", "Ga", "Ga", "Ga", "Ga", "N", "N", "N", "N", "N", "N", "N", "Al", "Al", "Al", "Al", "Al", "Al", "Al", "N", "N", "N", "N", "N", "N", "N", "Ga", "Ga", "Ga", "Ga", "Ga", "Ga", "Ga", "N", "N", "N", "N", "N", "N", "N", "Al", "Al", "Al", "Al", "Al", "Al", "Hf", "N", "N", "N", "N", "N", "N", "N", "Hf", "Ge", "Ge", "N", "Hf", "Ge", "Ge", "Hf", "Hf", "Hf", "Ge", "Ge", "Ge", "Ge", "Hf", "Hf", "Hf", "Hf", "Ge", "Ge", "Ge", "Ge", "Hf", "Hf", "Hf", "Hf", "Ge", "Ge"], "cartesian_positions_angstrom": [[-1.503, 0.35, -13.477], [1.865, 3.068, -13.362], [-0.903, 3.329, -13.278], [1.964, 5.838, -13.289], [-1.401, 7.105, -11.819], [-2.789, 2.38, -12.054], [-5.276, 2.575, -11.038], [0.127, 4.96, -11.075], [2.146, 2.709, -10.76], [-0.374, 1.75, -10.742], [3.281, 5.44, -10.672], [1.44, 6.224, -9.953], [-6.394, 3.831, -9.847], [-3.104, 5.077, -11.347], [3.594, 3.503, -9.864], [-1.641, 0.876, -9.579], [1.553, 6.349, -7.965], [-6.284, 3.669, -7.906], [-3.146, 5.401, -7.247], [-1.597, 0.932, -7.725], [3.185, 3.606, -7.91], [-4.695, 2.728, -7.355], [0.009, 5.412, -7.31], [1.554, 2.765, -7.318], [-0.041, 3.617, -8.204], [0.022, 0.005, -7.232], [3.097, 5.422, -7.257], [-1.584, 2.781, -7.277], [-3.115, 3.636, -8.164], [-1.58, 6.344, -7.607], [-4.704, 2.726, -5.415], [-3.167, 5.421, -5.341], [-1.575, 2.757, -5.389], [0.024, 5.418, -5.377], [0.017, 0.015, -5.323], [1.561, 2.74, -5.407], [3.126, 5.44, -5.362], [-6.274, 3.643, -4.826], [3.137, 3.628, -4.81], [-3.154, 3.623, -4.803], [-1.567, 6.342, -4.844], [-1.577, 0.914, -4.833], [0.001, 3.629, -4.804], [1.562, 6.362, -4.822], [-6.291, 3.632, -2.846], [3.145, 3.632, -2.846], [-3.145, 3.632, -2.846], [-1.573, 6.356, -2.846], [-1.573, 0.908, -2.846], [0.0, 3.632, -2.846], [1.573, 6.356, -2.846], [-4.718, 2.724, -2.178], [-3.145, 5.448, -2.178], [-1.573, 2.724, -2.178], [0.0, 5.448, -2.178], [0.0, 0.0, -2.178], [1.573, 2.724, -2.178], [3.145, 5.448, -2.178], [-4.718, 2.724, -0.286], [-3.145, 5.448, -0.286], [-1.573, 2.724, -0.286], [0.0, 5.448, -0.286], [0.0, 0.0, -0.286], [1.573, 2.724, -0.286], [3.145, 5.448, -0.286], [-6.291, 3.632, 0.286], [3.145, 3.632, 0.286], [-3.145, 3.632, 0.286], [-1.573, 6.356, 0.286], [-1.573, 0.908, 0.286], [0.0, 3.632, 0.286], [1.573, 6.356, 0.286], [-6.291, 3.632, 2.252], [3.145, 3.632, 2.252], [-3.145, 3.632, 2.252], [-1.573, 6.356, 2.252], [-1.573, 0.908, 2.252], [0.0, 3.632, 2.252], [1.573, 6.356, 2.252], [-4.718, 2.724, 2.919], [-3.145, 5.448, 2.919], [-1.573, 2.724, 2.919], [0.0, 5.448, 2.919], [0.0, 0.0, 2.919], [1.573, 2.724, 2.919], [3.145, 5.448, 2.919], [-4.713, 2.721, 4.799], [-3.144, 5.444, 4.803], [-1.573, 2.728, 4.808], [-0.002, 5.451, 4.802], [-0.002, -0.002, 4.808], [1.576, 2.723, 4.809], [3.151, 5.456, 4.81], [-6.283, 3.62, 5.379], [3.153, 3.634, 5.376], [-3.15, 3.629, 5.417], [-1.577, 6.349, 5.395], [-1.566, 0.919, 5.4], [-0.003, 3.637, 5.39], [1.566, 6.36, 5.393], [-6.276, 3.59, 7.321], [3.163, 3.646, 7.317], [-0.001, 3.657, 7.331], [1.561, 6.371, 7.344], [-1.583, 6.337, 7.348], [-3.16, 3.635, 7.374], [-1.56, 0.928, 7.358], [1.577, 2.702, 7.914], [3.138, 5.469, 7.965], [-1.565, 8.155, 7.998], [-0.004, 5.456, 8.051], [-3.158, 5.443, 8.058], [-4.711, 2.717, 8.105], [-1.564, 2.759, 8.07], [1.634, 2.692, 9.736], [3.159, 5.508, 9.83], [-1.615, 8.135, 9.873], [0.05, 5.49, 9.942], [-3.224, 5.492, 9.952], [-4.739, 2.663, 10.025], [-1.518, 2.78, 10.2], [-1.561, 0.825, 10.415], [3.089, 3.706, 10.395], [-6.348, 3.642, 10.437], [-1.602, 6.321, 10.493], [0.31, 3.711, 10.574], [1.585, 6.305, 10.609], [-3.322, 3.739, 10.754], [1.931, 4.172, 12.105], [-6.318, 3.563, 12.349], [-1.855, 6.289, 12.478], [2.624, 2.382, 12.899], [-3.464, 3.961, 12.924], [-2.86, 1.092, 13.274], [-0.598, 4.266, 13.293], [0.652, 6.786, 13.516], [5.018, 4.855, 14.792], [1.701, 2.182, 14.819], [-1.15, 2.298, 14.942], [2.128, 5.002, 14.992], [-3.423, 4.969, 15.763], [-0.256, 7.696, 15.901], [-0.597, 4.896, 16.015], [-3.723, 2.189, 16.003], [-0.369, 1.51, 17.428], [2.79, 4.233, 17.452], [-5.386, 4.185, 17.583], [-2.246, 6.846, 17.497], [0.134, 4.157, 18.451], [-3.048, 1.391, 18.472], [-2.735, 4.256, 18.597], [0.417, 7.017, 18.613], [1.819, 2.304, 20.109], [4.97, 4.904, 19.971], [-0.97, 2.208, 20.227], [2.21, 5.054, 20.368]]}, "structure_relaxed_in_r2scan": {"lattice_angstrom": [[6.291, 5.448, 0.0], [-7.864, 2.724, 0.0], [-5.71, -0.896, 34.416]], "species": ["Hf", "Hf", "Ge", "Ge", "Ge", "Ge", "Hf", "Hf", "Ge", "Hf", "Hf", "N", "N", "Hf", "N", "N", "Ga", "Ga", "N", "Ga", "Ga", "N", "N", "N", "Ga", "N", "N", "N", "Ga", "Ga", "Al", "Al", "Al", "Al", "Al", "Al", "Al", "N", "N", "N", "N", "N", "N", "N", "Ga", "Ga", "Ga", "Ga", "Ga", "Ga", "Ga", "N", "N", "N", "N", "N", "N", "N", "Al", "Al", "Al", "Al", "Al", "Al", "Al", "N", "N", "N", "N", "N", "N", "N", "Ga", "Ga", "Ga", "Ga", "Ga", "Ga", "Ga", "N", "N", "N", "N", "N", "N", "N", "Al", "Al", "Al", "Al", "Al", "Al", "Al", "N", "N", "N", "N", "N", "N", "N", "Ga", "Ga", "Ga", "Ga", "Ga", "Ga", "Ga", "N", "N", "N", "N", "N", "N", "N", "Al", "Al", "Al", "Al", "Al", "Al", "Hf", "N", "N", "N", "N", "N", "N", "N", "Hf", "Ge", "Ge", "N", "Hf", "Ge", "Ge", "Hf", "Hf", "Hf", "Ge", "Ge", "Ge", "Ge", "Hf", "Hf", "Hf", "Hf", "Ge", "Ge", "Ge", "Ge", "Hf", "Hf", "Hf", "Hf", "Ge", "Ge"], "cartesian_positions_angstrom": [[-1.25, 0.396, -13.421], [1.941, 3.116, -13.353], [-0.801, 3.26, -13.318], [2.178, 5.896, -13.307], [-1.507, 6.944, -11.696], [-2.716, 2.398, -11.963], [-5.362, 2.544, -11.187], [0.162, 4.931, -11.063], [2.155, 2.722, -10.786], [-0.368, 1.806, -10.672], [3.297, 5.405, -10.655], [1.454, 6.234, -9.99], [-6.368, 3.814, -9.894], [-3.077, 4.886, -10.979], [3.559, 3.474, -9.788], [-1.598, 0.803, -9.578], [1.551, 6.368, -7.995], [-6.281, 3.656, -7.938], [-3.143, 5.422, -7.22], [-1.591, 0.924, -7.73], [3.178, 3.608, -7.865], [-4.704, 2.731, -7.346], [0.009, 5.42, -7.313], [1.55, 2.748, -7.304], [-0.054, 3.613, -8.153], [0.034, -0.011, -7.239], [3.088, 5.434, -7.245], [-1.596, 2.772, -7.269], [-3.124, 3.658, -8.244], [-1.587, 6.332, -7.73], [-4.705, 2.73, -5.435], [-3.155, 5.426, -5.348], [-1.582, 2.759, -5.4], [0.014, 5.43, -5.392], [0.018, 0.002, -5.343], [1.555, 2.732, -5.406], [3.122, 5.444, -5.363], [-6.278, 3.64, -4.813], [3.135, 3.628, -4.799], [-3.156, 3.625, -4.788], [-1.566, 6.346, -4.807], [-1.575, 0.913, -4.817], [-0.002, 3.634, -4.798], [1.562, 6.366, -4.809], [-6.291, 3.632, -2.846], [3.145, 3.632, -2.846], [-3.145, 3.632, -2.846], [-1.573, 6.356, -2.846], [-1.573, 0.908, -2.846], [0.0, 3.632, -2.846], [1.573, 6.356, -2.846], [-4.718, 2.724, -2.178], [-3.145, 5.448, -2.178], [-1.573, 2.724, -2.178], [0.0, 5.448, -2.178], [0.0, 0.0, -2.178], [1.573, 2.724, -2.178], [3.145, 5.448, -2.178], [-4.718, 2.724, -0.286], [-3.145, 5.448, -0.286], [-1.573, 2.724, -0.286], [0.0, 5.448, -0.286], [0.0, 0.0, -0.286], [1.573, 2.724, -0.286], [3.145, 5.448, -0.286], [-6.291, 3.632, 0.286], [3.145, 3.632, 0.286], [-3.145, 3.632, 0.286], [-1.573, 6.356, 0.286], [-1.573, 0.908, 0.286], [0.0, 3.632, 0.286], [1.573, 6.356, 0.286], [-6.291, 3.632, 2.252], [3.145, 3.632, 2.252], [-3.145, 3.632, 2.252], [-1.573, 6.356, 2.252], [-1.573, 0.908, 2.252], [0.0, 3.632, 2.252], [1.573, 6.356, 2.252], [-4.718, 2.724, 2.919], [-3.145, 5.448, 2.919], [-1.573, 2.724, 2.919], [0.0, 5.448, 2.919], [0.0, 0.0, 2.919], [1.573, 2.724, 2.919], [3.145, 5.448, 2.919], [-4.711, 2.72, 4.807], [-3.142, 5.441, 4.809], [-1.57, 2.726, 4.812], [0.001, 5.45, 4.81], [0.002, -0.004, 4.815], [1.578, 2.72, 4.816], [3.153, 5.454, 4.819], [-6.28, 3.618, 5.376], [3.156, 3.631, 5.368], [-3.143, 3.627, 5.408], [-1.575, 6.348, 5.388], [-1.56, 0.919, 5.392], [-0.0, 3.635, 5.383], [1.571, 6.359, 5.385], [-6.267, 3.589, 7.333], [3.17, 3.638, 7.322], [0.004, 3.648, 7.34], [1.572, 6.368, 7.35], [-1.58, 6.333, 7.352], [-3.15, 3.63, 7.382], [-1.547, 0.933, 7.366], [1.585, 2.7, 7.906], [3.156, 5.463, 7.938], [-1.557, 8.149, 7.989], [0.003, 5.452, 8.019], [-3.153, 5.439, 8.046], [-4.702, 2.714, 8.085], [-1.557, 2.759, 8.079], [1.653, 2.695, 9.75], [3.174, 5.492, 9.818], [-1.602, 8.123, 9.884], [0.069, 5.477, 9.925], [-3.217, 5.487, 9.963], [-4.728, 2.656, 10.03], [-1.501, 2.783, 10.232], [-1.548, 0.833, 10.389], [3.104, 3.703, 10.378], [-6.34, 3.636, 10.411], [-1.581, 6.304, 10.478], [0.32, 3.706, 10.553], [1.611, 6.293, 10.531], [-3.315, 3.729, 10.737], [1.94, 4.225, 12.13], [-6.239, 3.546, 12.319], [-1.834, 6.215, 12.472], [2.603, 2.389, 12.895], [-3.491, 3.964, 12.955], [-2.891, 1.107, 13.274], [-0.529, 4.214, 13.307], [0.587, 6.821, 13.574], [4.993, 4.871, 14.828], [1.634, 2.251, 14.799], [-1.196, 2.298, 14.972], [2.129, 5.035, 15.01], [-3.468, 4.989, 15.756], [-0.294, 7.808, 15.904], [-0.648, 5.008, 15.998], [-3.779, 2.238, 15.992], [-0.399, 1.502, 17.439], [2.785, 4.224, 17.468], [-5.44, 4.199, 17.588], [-2.267, 6.879, 17.503], [0.099, 4.167, 18.412], [-3.049, 1.457, 18.44], [-2.753, 4.307, 18.548], [0.42, 7.021, 18.564], [1.703, 2.271, 20.117], [4.863, 4.918, 19.959], [-1.1, 2.214, 20.362], [2.123, 5.018, 20.341]]}}], "notes_on_the_results": {"notes": ["in cell 1 one or more of the contact's atoms have at least four N neighbours, as in their nitride, which the mixed layer's thickness can miss; the barrier is that of this reacted interface", "in cell 1 the two interfaces together hold much more N than the semiconductor's formula gives, as the search could add and remove atoms; a real contact with less N to draw on could have another barrier", "in its cell the two crystals have mixed, so the interface isn't abrupt: the barrier there is that of the mixed layer found, and not of the contact's own crystal and face, and the interface energy includes the heat of that reaction, as far as this thin cell and short search let it go", "the search could add or remove atoms at the chemical potentials given, as if from a reservoir, and the interface energy includes what that gained; had the two crystals been their only source, with pure elements left over or the alloy's proportions shifted, the same cells would give 1.55 J/m², or less if those elements reacted in turn"]}, "run_times": ["structure search with the learned potential PET-MAD (156 atoms): 524 s on 16 vCPUs (Intel Xeon).", "r²SCAN relaxation in our DFT code (156 atoms): 326 s on 16 vCPUs (Intel Xeon).", "r²SCAN single point in our DFT code (156 atoms): 1,547 s on 16 vCPUs (Intel Xeon)."]}